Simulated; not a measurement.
{"formula": "FePt2", "space_group": "I4/mmm", "property": "magnetic moments under pressure", "method": {"name": "r²SCAN, from cells of slightly less and more volume with the shape and atoms relaxed, at 0 K", "program": "dft", "known_error": "In our tests of r²SCAN on three strongly magnetic metals, the net moment's fall with pressure was within 12% of the measured one in two of them, but three times too small in YFe₂, and in 29 crystals whose d ln m/d ln V was 1 or more, another meta-GGA found no magnetic order in half, and typically differed by a factor of two in the rest."}, "notes": ["The values leave out spin–orbit coupling.", "The remaining notes are on the crystal's structure and ground state.", "r²SCAN puts the magnetic metals Cr, Fe and Co too low in energy beside many of their compounds, so one that has been made can seem unstable, most of all where that element is among its competing phases.", "r²SCAN can give a metal moments that are too large, or that the real one lacks, and can choose the wrong order."], "structure": {"cell": {"a": 2.746, "c": 11.44}, "sites": [["Fe", "2a", 0, 0, 0], ["Pt", "4e", 0, 0, 0.3424]], "relaxed_in": "r²SCAN", "starting_structure": "a calculated one from the Alexandria database"}, "values": {"log_moment_slope_with_log_volume": 0.36, "hydrostatic_bulk_modulus_GPa": 233}, "ground_state": {"method": "r²SCAN", "program": "dft", "energy_above_hull_meV_per_atom": 4, "magnetic_order": "ferromagnetic"}, "notes_on_the_results": {"notes": ["With 2% less and more volume (steps of 0.02 in ln V), and the shape and atoms relaxed, in the same magnetic order, the pressure changes by +4.91 and −4.42 GPa, which is a bulk modulus of 233 GPa. Each 1% of volume changes a by 0.32% and c by 0.35%.", "The integral of the spin density's size, which is 1.41 μB per atom, changes by −0.71% when squeezed and by +0.72% when stretched, so d ln m/d ln V is 0.36. The net moment changes by −0.024 and +0.025 μB per formula unit."]}, "run_times": {"this_property": ["r²SCAN relaxation in a fixed cell, 7 runs (3 atoms, 4,608 k-points, spin-polarised): from 6 s (1 step) to 14 s (3 steps) on 16 vCPUs (AMD EPYC), summing to 69 s."]}}